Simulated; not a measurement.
{"formula": "Na(H2)(SH)", "space_group": "Pmc2_1", "property": "effective masses", "method": {"name": "r²SCAN+rVV10 without spin–orbit coupling or phonons, as the bare bands' conductivity masses, averaged over each edge's carriers at 300 K", "program": "The DFT code and BoltzTraP2 26.3.1", "known_error": "In our tests against HSE06 with spin–orbit coupling, r²SCAN's mean masses were 8% off for the electrons of 12 semiconductors and 13% off for the holes of nine, which were mostly too light."}, "notes": ["The layers lie in the ac plane.", "A carrier's mass is the harmonic mean over directions.", "The distance to the next band is the least at one k-point, among the states within 0.1 eV of the edge.", "Values are capped at 50 mₑ. A heavier mass is only rough, and the interpolation's noise can make it far too light.", "Coordinates of k are in the reciprocal axes of the conventional cell.", "The remaining notes are on the crystal's structure and ground state.", "The gap in r²SCAN+rVV10 is typically 20 to 30% too narrow, by our tests."], "values": {"electron_mass_mₑ": 0.66, "electron_masses_by_direction_mₑ": {"along a": 0.4, "along c": 0.5, "along b": 44}, "electron_mass_within_layers_mₑ": 0.45, "electron_density_of_states_mass_mₑ": 1.1, "effective_density_of_conduction_states_at_300_K_per_cm3": 3e+19, "conduction_bottom_at": "Γ", "distance_to_the_next_conduction_band_eV": 1.42, "hole_mass_mₑ": 1.5, "hole_masses_by_direction_mₑ": {"along c": 0.96, "along a": 1.1, "along b": "over 50"}, "hole_mass_within_layers_mₑ": 1.0, "hole_density_of_states_mass_mₑ": 6.4, "effective_density_of_valence_states_at_300_K_per_cm3": 4.1e+20, "valence_top_at": "zone-boundary point k = (0.5, 0.5, 0)", "distance_to_the_next_valence_band_eV": 0.0}, "structure": {"cell": {"a": 4.022, "b": 11.619, "c": 4.015}, "sites": [["Na", "2a", 0, 0.1637, 0], ["H", "2b", 0.5, 0.0422, 0.4149], ["H", "2b", 0.5, 0.3679, 0.0762], ["H", "2b", 0.5, 0.4143, 0.9477], ["S", "2b", 0.5, 0.1543, 0.5016]], "relaxed_in": "r²SCAN+rVV10", "starting_structure": "a calculated one from the Alexandria database"}, "ground_state": {"method": "r²SCAN+rVV10", "program": "dft", "energy_above_hull_meV_per_atom": 49, "magnetic_order": "none"}, "notes_on_the_results": {"notes": ["Holes, whose edge lies at the zone-boundary point k = (0.5, 0.5, 0): 0.96 mₑ along c, 1.06 along a and 5800 along b, with a harmonic mean of 1.51. Within the layers the mass runs from 0.96 mₑ along c to 1.06 along a, with a harmonic mean of 1.01. Their density-of-states mass, with all bands and valleys, is 6.42 mₑ. At the edge's own wavevector, the next band lies 0.20 eV lower. Among the states within 0.1 eV of the edge, that vertical distance falls to zero."]}, "run_times": {"this_property": ["r²SCAN+rVV10 single point with band energies (10 atoms, 50 k-points, bands at 60 k-points): 14 s on 4 vCPUs (Intel Xeon).", "r²SCAN+rVV10 single point with band energies, 5 runs (10 atoms, 50 k-points): from 6 s (bands at 225 k-points) to 14 s (bands at 320 k-points) on 16 vCPUs, summing to 44 s.", "BoltzTraP2, band interpolation and Boltzmann transport (10 atoms, 5 bands, 617 irreducible k-points): 22 s on 4 vCPUs (AMD EPYC).", "Together these used 14 vCPU-minutes."]}}